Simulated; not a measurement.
{"formula": "CuSbS2", "space_group": "Pnma", "property": "relaxed structure and ground state", "method": {"name": "OFR2", "program": "VASP 6.6.1", "in_general": "The crystal is relaxed with density functional theory in VASP, a plane-wave PAW code, using OFR2, a meta-GGA functional that takes the density's Laplacian in place of the orbitals' kinetic energy, with spin. DFT starts from a learned potential's guess (PET-MAD or PET-OMat) where that lies near the starting structure, and from the starting structure too where the guess goes far. A few collinear magnetic orders are tried wherever a moment survives, and the relaxation keeps the starting symmetry unless such an order lowers it. All this is at 0 K, for perfectly ordered crystals, without zero-point energy, spin–orbit coupling, a Hubbard U or long-range dispersion forces. VASP gives the energies, forces and stresses, and our own optimiser moves the atoms and the cell, with the stress corrected for the finite cutoff. In our tests 14 of 17 magnets with up to four atoms gave a result, for 4 to 38 core-hours each, and most larger ones hadn't after three hours on 16 CPUs. Its stress missed its energy's slope by enough to move the volumes of elemental H, Mn and Fe by 4 to 5%, and its forces on Zr were noisy by up to 0.08 eV/Å. Two elements that it doesn't take here converged in it to energies that seem too low by over 0.1 eV per atom, and a compound could do the same.", "caveats": ["In our tests this functional took one or more elements, which it isn't run on, to energies that seem too low by over 0.1 eV per atom. A compound could do the same."]}, "structure": {"cell": {"a": 6.041, "b": 3.772, "c": 14.3}, "sites": [["Cu", "4c", 0.2475, 0.25, 0.1721], ["Sb", "4c", 0.2748, 0.25, 0.938], ["S", "4c", 0.1225, 0.25, 0.3222], ["S", "4c", 0.3765, 0.25, 0.5974]], "relaxed_in": "OFR2", "starting_structure": "a measured one from the Crystallography Open Database", "before_relaxation": {"space_group": "Pnma", "cell": {"a": 6.016, "b": 3.797, "c": 14.499}, "sites": [["Cu", "4c", 0.2463, 0.25, 0.1721], ["Sb", "4c", 0.2755, 0.25, 0.9364], ["S", "4c", 0.131, 0.25, 0.3213], ["S", "4c", 0.376, 0.25, 0.596]]}}, "values": {"volume_Å3_per_atom": 20.36, "density_g_per_cm3": 5.08, "formation_energy_eV_per_atom": -0.282, "band_gap_eV": 0.8, "least_direct_gap_eV": 0.94, "magnetic_order": "none"}, "measured": ["Measured at an unlisted temperature: a = 6.016 Å, b = 3.797 Å and c = 14.499 Å (Razmara et al., Mineralogical Magazine, 1997; COD 9009503). The relaxed volume is 1.6% smaller. In the measured cell, the relaxed fractional coordinates put every atom within 0.06 Å of its measured place."], "notes_on_the_results": {"notes": ["Relaxed CuSbS₂: space group Pnma, 16 atoms in the primitive cell, 20.36 Å³ per atom, 5.08 g/cm³", "Neighbours: Cu has 4 S (2 at 2.27 and 2 at 2.29 Å) [CuS₄ tetrahedron]. Sb has 5 S (1 at 2.46, 2 at 2.59 and 2 at 3.10 Å) [1 more S at 3.67 Å]. S1 has 2 Cu at 2.27 Å (111° apart) and 2 Sb at 2.59 Å. S2 has 2 Cu at 2.29 Å and 3 Sb (1 at 2.46 and 2 at 3.10 Å). The shortest Cu–Sb distance is 3.35 Å, Cu–Cu 3.75 Å and Sb–Sb 3.76 Å.", "The strongest bonds, judged by their lengths, form layers, and the shortest contact between those is Sb–S at 3.10 Å. The longer bonds between the layers would make it count as three-dimensional if all were about 0.1 Å shorter, so calling it layered says little about how firmly the layers hold.", "Formation energy: −0.282 eV per atom, from fcc Cu (space group Fm-3m), rhombohedral Sb (space group R-3m) and orthorhombic S₈ (space group Fddd).", "Magnetism: no moments survive from a start with parallel spins.", "Band gap (OFR2): 0.80 eV, indirect, from Γ to a point near k = (0.49, 0.47, 0.48). The least direct gap is 0.94 eV, at a point near k = (0.14, 0, 0). Here k is in the reciprocal axes of the conventional cell."]}, "run_times": {"this_calculation": ["VASP, OFR2 single point (16 atoms, 16 k-points, spin-polarised, light settings): 3.8 min on 4 vCPUs (Intel Xeon).", "VASP, OFR2 single point (16 atoms, 96 k-points): 3.2 min on 16 vCPUs (Intel Xeon).", "The learned potential PET-OMat, finite-difference Hessian to precondition DFT's relaxation, 2 runs (16 atoms): 8 to 9 s each on 4 vCPUs (AMD EPYC).", "VASP, OFR2 relaxation, 2 runs (16 atoms): 6.4 min (72 k-points, 3 steps) and 8.8 min (30 k-points, 5 steps) on 16 vCPUs.", "VASP, OFR2 single point with band energies (16 atoms, 72 k-points, bands at 200 k-points): 13 min on 16 vCPUs (Intel Xeon).", "Together these used 8.7 vCPU-hours."]}}